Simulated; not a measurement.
{"formula": "Sr2InSbO6", "space_group": "C2/m", "property": "orbital make-up of the electronic states", "method": {"name": "r²SCAN, with Löwdin's projections of the states", "program": "our DFT code", "known_error": "In our tests on 61 crystals, our DFT code and VASP agreed within 0.05 eV on a centre and 1 point on a share nine times in ten, but another choice of orbitals often changes a share by 10 to 60% of itself, and typically moves a centre by 0.1 eV, or by 0.3 for an early metal's d and 0.7 for a metal's p."}, "notes": ["Our DFT code projects the states on free atoms' orbitals, made orthogonal by Löwdin's method, and our own script averages over energy, so counts and shares are approximate.", "A shell's centre is the mean energy of the middle 80% of its filled states, over all its element's atoms, and its marks are the means around their 10% and 90% points. Its count includes its share of the bonds, so a formally empty shell has one too.", "What a shell has below the lowest energy that is counted, as in the 2s bands of N, O and F, is left out, so its count can be short.", "Energies are from the valence-band top, and states are counted down to −12 eV, or −17 for In 5s and Sb 5s. A shell may have gaps between its marks, so its centre is a mean and needn't be a level. Weight in a distant band can pull a mark far out, and the centre too.", "The shares of the highest filled and the lowest empty state are means over any states that are degenerate with them. Those within 0.3 eV can differ, since a flatter band nearby can outweigh that state.", "The rest of the states lies in shells that aren't named, such as most elements' outer s, or in no orbital, as between the atoms. Most metals' empty p shells aren't projected on, so their neighbours' counts and shares take in part of that weight.", "The empty d shell of Sr is projected on for the shares, and not for the counts.", "The d shell of Sr is wide enough to take in part of the neighbours' states, so its weight in the filled states can be too high.", "These states are calculated without spin–orbit coupling, which would split In 5p and Sb 5p.", "The remaining notes are on the crystal's structure and ground state.", "The gap in r²SCAN is typically 20 to 30% too narrow, by our tests."], "values": {"filled_shells": {"In 5s": {"electrons_per_atom": 0.5, "centre_eV": -5.36, "lower_mark_eV": -7.9, "upper_mark_eV": -2.4}, "In 5p": {"electrons_per_atom": 0.7, "centre_eV": -3.23, "lower_mark_eV": -5.6, "upper_mark_eV": -1.5}, "Sb 5s": {"electrons_per_atom": 0.7, "centre_eV": -7.54, "lower_mark_eV": -9.6, "upper_mark_eV": -6.1}, "Sb 5p": {"electrons_per_atom": 1.1, "centre_eV": -4.17, "lower_mark_eV": -5.5, "upper_mark_eV": -2.4}, "O 2p": {"electrons_per_atom": 5.1, "centre_eV": -1.68, "lower_mark_eV": -4.6, "upper_mark_eV": -0.4}}, "shares_within_0.3_eV_of_the_valence_band_top_percent": {"O 2p": 96, "Sr 4d": 2, "the rest": 2}, "shares_within_0.3_eV_of_the_conduction_band_bottom_percent": {"In 5s": 25, "Sb 5s": 21, "O 2p": 20, "Sr 4d": 1, "the rest": 32}, "shares_of_the_highest_filled_state_percent": {"O 2p": 97, "Sr 4d": 2, "the rest": 2}, "shares_of_the_lowest_empty_state_percent": {"In 5s": 25, "Sb 5s": 21, "O 2p": 18, "Sr 4d": 1, "the rest": 35}}, "structure": {"cell": {"a": 9.905, "b": 5.73, "c": 5.787, "beta": 125.36}, "sites": [["Sr", "4i", 0.249, 0, 0.741], ["In", "2a", 0, 0, 0], ["Sb", "2d", 0, 0.5, 0.5], ["O", "4i", 0.2608, 0, 0.1845], ["O", "8j", 0.0422, 0.258, 0.3039]], "relaxed_in": "r²SCAN", "starting_structure": "a calculated one from the Alexandria database"}, "ground_state": {"method": "r²SCAN", "program": "our DFT code", "energy_above_hull_meV_per_atom": 0, "magnetic_order": "none"}, "run_times": {"this_property": ["Our DFT code, r²SCAN single point with density of states, 2 runs (10 atoms, 6×6×6 k-mesh, 14×14×14 k-mesh for the density of states): 30 to 36 s each on 16 vCPUs (AMD EPYC).", "Of these, the runs added for the analysis of the shells (methods run: r²SCAN) used 9.6 vCPU-minutes.", "Of these, the runs added for the analysis of the band edges (methods run: r²SCAN) used 8.0 vCPU-minutes.", "A calculation may also rest on runs that weren't added for it."]}}